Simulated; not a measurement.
{"material": "amorphous Sn₃₉Hf₂₁In₂₀Mg₂₀ oxide", "family": "amorphous oxide semiconductors", "design": {"base": "Sn", "second": "Mg", "second_percent": 20, "third": "In", "third_percent": 20, "fourth": "Hf", "fourth_percent": 21}, "nominal_atomic_percent": {"Hf": 7.78, "In": 7.41, "Mg": 7.41, "O": 62.96, "Sn": 14.44}, "method": "One cell of this glass, which learned potentials quenched from the melt and DFT then relaxed. One cell's values scatter about the glass's. Springs kept the hot anions from pairing. So fast a quench leaves more disorder than a real glass has, and the composition may really crystallise or unmix. VASP then calculated the cells in r²SCAN+rVV10 at one k-point, without spin. A cell counts as relaxed if no force is over 0.15 eV/Å. A learned potential proposes how the ions follow a strain or a field, and directions in which it slides are pinned. That can leave one cell's modulus a fifth too high. The moduli are Voigt's averages, an upper bound. Neighbours are counted within 1.32 times the cation's usual distance to its three nearest anions, and their means are over the cations. The mean bond length averages each kind of bond's median. The formation energy is from the elements' crystals and molecules, whose runs had their own cutoff and k-meshes, with no correction. The electrons' responses are plain r²SCAN's. The spectrum is of independent electrons on a finer mesh, with the empty bands raised by HSE06's shift. Tauc's line is fitted where α is 30,000 to 200,000 per cm, and no gap is given where it ends well below the cells' lowest transitions. The index is at 633 nm, from ε∞ in a finite field, with that spectrum's dispersion.", "check_against_measurements": {"summary": "Against measurements on dense films and bulk glasses of oxides and oxynitrides, this method's mean error, and its root-mean-square error in a change, were: density 1% low and 5% (45 cases); Young's modulus 18% low and 21% (29 cases); index 1% high and 3% (34 cases); dielectric constant κ 3% low and 37% (76 cases); Tauc gap 13% low and 23% (31 cases, and 1 with no value). Over amorphous materials of all sorts, they were 1% high and 2% for 50 bond lengths, and 1% high and 13% for 53 coordination numbers. No formation energy or thermal conductivity was compared.", "properties": {"density": {"bar": "met", "least_change_taken_as_resolved": "12%"}, "Young's modulus": {"bar": "missed, with an error in a change of 21% (23% among films), against a bar of 11% and 64% for predicting no change", "least_change_taken_as_resolved": "26%"}, "refractive index": {"bar": "missed, with an error in a change of 4.1% among films, against a bar of 3.5% and 19% for predicting no change", "least_change_taken_as_resolved": "7%"}, "dielectric constant κ": {"bar": "missed, with an error in a change of 37% (45% among films), against a bar of 15% and 90% for predicting no change", "least_change_taken_as_resolved": "57%"}, "mean bond length": {"bar": "missed, with an error in a change of 2.7% among films, against a bar of 2% and 22% for predicting no change", "least_change_taken_as_resolved": "4%"}, "mean coordination number": {"bar": "missed, with an error in a change of 13% (15% among films), against a bar of 10% and 69% for predicting no change", "least_change_taken_as_resolved": "17%"}}}, "atoms_in_the_cell": {"Hf": 8, "In": 8, "Mg": 7, "O": 63, "Sn": 14}, "density_g_per_cm3": 6.992, "youngs_modulus_gpa": 145.316, "mean_coordination": 5.838, "mean_bond_length_angstrom": 2.095, "formation_energy_ev_per_atom": -2.418, "static_dielectric_constant": 15.849, "refractive_index": 2.03, "bulk_modulus_gpa": 124.935, "shear_modulus_gpa": 55.628, "electronic_dielectric_constant": 3.973, "hse06_gap_between_levels_at_gamma_ev": 3.339, "failures": [], "structure_from_the_learned_potential": {"cubic_cell_side_angstrom": 10.736, "positions_angstrom": {"Hf": [[1.192, 2.658, 3.48], [5.37, 8.522, 2.422], [10.58, 8.501, 6.058], [0.482, 6.299, 3.597], [3.221, 4.346, 6.107], [3.37, 5.741, 2.297], [3.104, 7.681, 5.173], [4.617, 0.377, 0.269]], "In": [[5.175, 2.755, 2.605], [6.253, 5.522, 4.146], [2.254, 5.637, 9.155], [7.494, 0.636, 3.265], [1.799, 1.796, 8.15], [7.997, 3.418, 8.245], [7.924, 9.306, 0.598], [10.421, 4.609, 6.459]], "Mg": [[5.722, 8.617, 9.281], [7.352, 2.12, 0.442], [4.842, 2.779, 8.684], [8.459, 6.291, 1.632], [6.818, 0.426, 8.229], [8.74, 8.41, 3.379], [9.133, 6.879, 9.129]], "O": [[1.2, 0.605, 3.191], [9.426, 4.996, 8.347], [8.571, 3.378, 6.185], [7.77, 0.936, 5.292], [9.875, 8.325, 7.894], [5.773, 4.552, 6.019], [8.17, 5.544, 3.484], [6.287, 4.458, 8.933], [9.64, 8.421, 10.429], [1.62, 4.979, 7.107], [7.373, 7.914, 2.11], [8.709, 1.971, 1.985], [8.758, 2.889, 10.039], [1.004, 9.57, 1.335], [8.564, 8.577, 5.285], [7.784, 6.249, 10.531], [10.4, 6.51, 5.462], [5.102, 1.699, 4.637], [1.222, 3.647, 9.669], [9.672, 4.661, 1.513], [3.491, 7.789, 3.068], [5.839, 9.332, 0.526], [8.794, 0.807, 7.85], [5.512, 7.449, 4.561], [1.881, 8.238, 6.815], [9.162, 0.26, 0.007], [5.627, 10.208, 6.765], [5.978, 1.342, 9.851], [0.241, 2.537, 7.004], [7.032, 3.201, 3.737], [0.653, 2.244, 1.222], [6.157, 1.05, 1.726], [2.14, 4.019, 2.291], [2.394, 2.945, 4.919], [5.02, 6.79, 9.473], [6.391, 2.205, 7.501], [9.023, 10.107, 2.52], [3.657, 1.85, 1.53], [3.712, 2.404, 6.982], [5.188, 6.51, 1.656], [6.336, 9.698, 3.841], [3.49, 4.878, 0.263], [2.014, 7.73, 9.745], [0.822, 10.59, 9.062], [4.536, 4.543, 3.528], [4.054, 9.793, 9.427], [6.278, 3.799, 1.037], [7.524, 9.518, 9.161], [6.525, 7.533, 7.33], [3.928, 6.407, 6.443], [10.721, 4.36, 4.042], [3.421, 9.781, 4.761], [1.165, 8.292, 4.226], [0.167, 6.077, 10.143], [3.248, 1.855, 9.744], [3.897, 9.96, 1.889], [1.609, 6.59, 1.814], [2.635, 0.093, 7.214], [10.022, 7.351, 2.313], [3.852, 4.575, 8.183], [10.65, 10.432, 5.922], [2.393, 5.873, 4.389], [10.008, 2.072, 4.145]], "Sn": [[8.954, 3.641, 3.138], [5.428, 5.875, 7.691], [4.064, 0.589, 5.949], [9.632, 1.361, 6.043], [5.924, 5.469, 0.015], [2.45, 3.05, 0.488], [9.574, 10.045, 8.963], [2.33, 9.316, 8.517], [10.125, 4.236, 10.351], [10.388, 0.55, 1.609], [2.261, 9.661, 2.991], [0.563, 7.736, 0.574], [6.638, 2.646, 5.62], [6.624, 8.779, 5.693]]}}, "structure_relaxed_by_dft": {"cubic_cell_side_angstrom": 10.72, "positions_angstrom": {"Hf": [[1.196, 2.64, 3.472], [5.36, 8.516, 2.432], [10.584, 8.485, 6.046], [0.476, 6.279, 3.582], [3.248, 4.333, 6.064], [3.368, 5.733, 2.295], [3.119, 7.668, 5.159], [4.605, 0.385, 0.276]], "In": [[5.165, 2.753, 2.612], [6.242, 5.542, 4.153], [2.254, 5.639, 9.105], [7.494, 0.639, 3.261], [1.783, 1.818, 8.151], [7.984, 3.387, 8.233], [7.915, 9.285, 0.609], [10.399, 4.61, 6.451]], "Mg": [[5.704, 8.607, 9.286], [7.349, 2.111, 0.445], [4.83, 2.775, 8.675], [8.436, 6.278, 1.64], [6.799, 0.417, 8.215], [8.733, 8.4, 3.38], [9.102, 6.875, 9.103]], "O": [[1.19, 0.591, 3.189], [9.391, 4.992, 8.334], [8.541, 3.381, 6.164], [7.752, 0.918, 5.297], [9.894, 8.315, 7.888], [5.736, 4.532, 6.007], [8.156, 5.524, 3.487], [6.291, 4.454, 8.921], [9.618, 8.401, 10.413], [1.631, 4.963, 7.068], [7.354, 7.892, 2.13], [8.711, 1.968, 1.971], [8.759, 2.873, 10.026], [1.003, 9.556, 1.322], [8.556, 8.576, 5.289], [7.765, 6.251, 10.524], [10.369, 6.503, 5.443], [5.089, 1.697, 4.625], [1.222, 3.641, 9.651], [9.659, 4.661, 1.512], [3.475, 7.78, 3.054], [5.831, 9.316, 0.53], [8.774, 0.811, 7.838], [5.473, 7.461, 4.558], [1.893, 8.225, 6.807], [9.146, 0.262, 0.004], [5.588, 10.195, 6.758], [5.977, 1.341, 9.835], [0.223, 2.539, 7.003], [7.03, 3.168, 3.724], [0.671, 2.235, 1.225], [6.15, 1.042, 1.719], [2.142, 4.018, 2.29], [2.417, 2.906, 4.896], [5.016, 6.784, 9.451], [6.368, 2.193, 7.491], [9.02, 10.087, 2.519], [3.647, 1.845, 1.54], [3.703, 2.412, 6.973], [5.185, 6.501, 1.664], [6.33, 9.692, 3.841], [3.504, 4.873, 0.267], [2.017, 7.727, 9.727], [0.814, 10.581, 9.069], [4.525, 4.541, 3.555], [4.045, 9.784, 9.419], [6.273, 3.796, 1.044], [7.508, 9.493, 9.13], [6.534, 7.511, 7.294], [3.929, 6.399, 6.436], [10.714, 4.34, 4.039], [3.409, 9.769, 4.751], [1.157, 8.272, 4.214], [0.174, 6.072, 10.108], [3.248, 1.847, 9.74], [3.886, 9.944, 1.885], [1.605, 6.572, 1.804], [2.607, 0.111, 7.206], [10.0, 7.338, 2.308], [3.853, 4.568, 8.165], [10.652, 10.421, 5.914], [2.394, 5.862, 4.374], [9.992, 2.056, 4.139]], "Sn": [[8.942, 3.628, 3.134], [5.431, 5.864, 7.678], [4.028, 0.604, 5.931], [9.618, 1.352, 6.034], [5.906, 5.46, 0.015], [2.451, 3.054, 0.488], [9.557, 10.032, 8.95], [2.319, 9.317, 8.508], [10.106, 4.243, 10.328], [10.375, 0.546, 1.599], [2.249, 9.636, 2.982], [0.566, 7.719, 0.562], [6.624, 2.634, 5.61], [6.614, 8.791, 5.689]]}}, "run_times": ["melt and quench on the learned potential PET-MAD-S 1.6 (with VASP's single points, to correct its pressure), 6 runs (97 to 100 atoms): 2,759 to 5,559 s each on 16 vCPUs (AMD EPYC, Intel Xeon).", "r²SCAN+rVV10 relaxation in VASP, 6 runs (97 to 100 atoms): 665 to 3,391 s each on 16 vCPUs (AMD EPYC, Intel Xeon).", "r²SCAN response to a field in VASP, 4 runs (97 to 100 atoms): 941 to 1,748 s each on 16 vCPUs (AMD EPYC, Intel Xeon).", "r²SCAN+rVV10 force constants in VASP, 4 runs (97 to 100 atoms): 879 to 1,265 s each on 16 vCPUs (AMD EPYC, Intel Xeon).", "r²SCAN+rVV10 elastic constants in VASP, 6 runs (97 to 100 atoms): 1,313 to 1,767 s each on 16 vCPUs (AMD EPYC).", "HSE06 levels in VASP, 4 runs (97 to 100 atoms): 216 to 403 s each on 16 vCPUs (AMD EPYC).", "r²SCAN optical spectrum in VASP, 4 runs (97 to 100 atoms): 1,403 to 2,082 s each on 16 vCPUs (AMD EPYC, Intel Xeon)."]}